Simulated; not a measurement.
{"formula": "LaInGeS4", "space_group": "P2_1", "property": "point defect", "of": {"defect": "S vacancy", "site": ["S", "2a", 0.4103, 0.5181, 0.6423]}, "method": {"name": "r²SCAN+rVV10 supercell at one k-point, searched from several starting structures in PBEsol, corrected for its size, and set against HSE06's band edges", "program": "VASP 6.6.1, with our DFT code for the band edges and the permittivity, and pydefect 0.10.1 for the correction", "known_error": "Seven anion vacancies' levels were 0.6 eV from measured ones on average; formation energies were 0.5 eV off for Schottky and Frenkel pairs, nearly all in halides, and a like calculation of neutral oxygen vacancies was 0.8 eV off."}, "notes": ["The remaining notes are on the crystal's structure and ground state.", "The gap in r²SCAN+rVV10 is typically 20 to 30% too narrow, by our tests."], "caution": "Some of these results are doubtful; see the notes after them.", "structure": {"cell": {"a": 6.658, "b": 6.712, "c": 8.517, "beta": 107.42}, "sites": [["La", "2a", 0.2355, 0, 0.0554], ["In", "2a", 0.2801, 0.0933, 0.5676], ["Ge", "2a", 0.2111, 0.5316, 0.8064], ["S", "2a", 0.0244, 0.2744, 0.2364], ["S", "2a", 0.0147, 0.2599, 0.7778], ["S", "2a", 0.4046, 0.5675, 0.0688], ["S", "2a", 0.4103, 0.5181, 0.6423]], "relaxed_in": "r²SCAN+rVV10", "starting_structure": "a calculated one from the Open Quantum Materials Database"}, "values": {"host_band_gap_eV": 2.17, "stable_charges": [2, 0], "further_charges_may_be_stable": true, "transition_levels": [{"charges": "+2/0", "above_valence_band_eV": null, "below_conduction_band_eV": null}], "formation_energy_with_fermi_level_at_valence_band_top_eV": {"+2": null, "+1": 0.86, "0": 1.06}, "formation_energy_with_fermi_level_in_mid_gap_eV": 1.06, "growth_for_these_energies": {"favours_the_defect": "most", "chemical_potentials_from_elements_at_0_K_eV": {"S": -0.63}, "in_equilibrium_with": ["the phases into which the crystal would decompose, in its place", "elemental Ge", "solid In₂S₃ from the Materials Project", "solid InGeS₃ from our own calculations"]}}, "ground_state": {"method": "r²SCAN+rVV10", "program": "our DFT code", "energy_above_hull_meV_per_atom": 126, "magnetic_order": "none"}, "notes_on_the_results": {"notes": ["Charges from +2 to 0 were calculated, in a supercell of 56 atoms whose images lie 11.3 Å apart. There, at one mean-value k-point, away from Γ, VASP relaxed seven defect structures with PBEsol, and then, with r²SCAN+rVV10, the best at each charge that the defect held. A relaxation stops, often at its first step in the second functional, once it is predicted to gain under 4 meV more in the first or 8 meV in the second, and that gain is counted. One that runs out of steps may have up to 50 meV left. The size correction (after Kumagai and Oba) uses a static permittivity of 15.1 to 19.4 by axis. Of three sites it is on the one that is lowest at a charge of +2, by 0.08 and 0.32 eV in PBEsol. Its other charges were started only there, and on another site its levels may differ. Of the four sites that S has, only three were calculated.", "Aligned by the mean electrostatic potential, HSE06's valence-band top lies 0.21 eV below r²SCAN+rVV10's, and its conduction-band bottom 0.23 eV above r²SCAN+rVV10's, whose gap is 1.73 eV with the supercell's settings. Unless it is said below, a deep level stays put while those edges move, so its depth changes by that edge's shift.", "A charge between +2 and 0 may be stable too.", "At a charge of +2, its nearest Ge (at first 2.20 Å away) moves about 0.15 Å inwards. At a charge of 0, its nearest Ge (at first 2.20 Å away) moves about 0.35 Å inwards.", "These energies put the crystal 126 meV per atom above its competing phases of other formulas, so it is taken as level with them, which narrows the chemical potentials' range or fixes them.", "Much of the conduction-band bottom lies on La, whose 4f levels r²SCAN+rVV10 misplaces, so the defect's levels are less sure than usual. No run was made at a negative charge, since the search stops where PBEsol shows no level of the defect's own for more electrons, so such a state isn't ruled out. That near the valence-band top, and at so high a charge, (+2/0) may not lie in the gap at all, given the error of the correction for the cell's size. Not every starting structure settled in the search for a distortion that traps an electron at a charge of +2, so a lower state at a charge of +1 may have been missed.", "Where this defect's charge is +2 or +1, an atom has left its site, or a carrier lies some way off, so the defect has no clear centre. The size correction's point charge is then put at whichever of several places, among the defect's parts, makes the correction largest. One point charge describes so extended a defect only roughly, so those energies and their levels are less sure.", "At a charge of +1 the search for a trapped electron found one that is bound, but its level reached the gap's other edge, where this method can't follow it.", "No growth is in equilibrium with so unstable a crystal. Its own atoms' chemical potentials are on average 0.13 eV higher than those that are used, and one element's may be many times that, which would shift the formation energies, but not the levels.", "By this method, the last hole at a charge of +2 is bound hardly more deeply, if at all, than one that traps itself in the perfect crystal, which gains perhaps 0.22 eV with its self-interaction avoided. So it may belong or pass to the host, and that charge may not be stable.", "At one or more charges, the potentials at the distant atoms, on which the correction for the supercell's size is aligned, disagree among themselves. So that correction is unusually uncertain there, and the values that it's likeliest to spoil aren't given.", "The remaining notes are on the crystal's structure and ground state.", "The crystal's relaxation moved far from the starting structure."]}, "run_times": {"this_property": ["Our DFT code, r²SCAN single point (14 atoms, 24 k-points): 12 s on 4 vCPUs (AMD EPYC).", "Our DFT code, r²SCAN single point (14 atoms, 120 k-points): 12 s on 16 vCPUs (AMD EPYC).", "Our DFT code, r²SCAN single point with band energies, 2 runs (14 atoms, 24 k-points): 17 s (bands at 74 k-points) and 19 s (bands at 85 k-points) on 16 vCPUs (AMD EPYC).", "Our DFT code, r²SCAN single point with band energies (14 atoms, 60 k-points, bands at 4 k-points): 20 s on 4 vCPUs (AMD EPYC).", "Our DFT code, HSE06 single point with band energies (14 atoms, 24 k-points, bands at 4 k-points): 2.7 min on 16 vCPUs (AMD EPYC).", "Our DFT code, r²SCAN DFPT Γ-point phonons, permittivity and Born charges with their ground state (14 atoms, 48 k-points, further k-points of its own for the field's response): 83 s on 16 vCPUs (AMD EPYC).", "pydefect, finite-size charge corrections, 13 runs: 2 to 3 s each on 4 vCPUs, summing to 33 s.", "Its runs, timed or not, include those on the perfect crystal, and any on an element, but not those behind its hull of competing phases."]}}